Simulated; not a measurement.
{"formula": "AgCu2F6", "space_group": "C2/m", "property": "lattice thermal conductivity", "of": {"temperature_K": 300}, "method": {"name": "the phonons' Boltzmann equation with three-phonon, four-phonon and isotope scattering but none by electrons or spins, and wave-like tunnelling between branches, on forces from r²SCAN", "program": "The DFT code, phono3py 4.13 and FourPhonon 1.3, with our own scripts for the force constants", "known_error": "In our test on six metals, against the lattice's part in published calculations that have the electrons' scattering, three came within 15% and three were about 2 to 4 times too high, and four carbides and nitrides that we checked for their high values were 4 to 9 times too high."}, "notes": ["The crystal is taken as perfectly ordered, and any mixing of its elements on one kind of site, as in a solid solution, would usually lower the conductivity, and greatly if their masses differ widely.", "The conductivity is a mean over directions, for the perfect lattice as it is at 0 K, whether or not that survives to this temperature.", "The force constants were fitted to the forces in 158 randomly displaced supercells, without the long-range forces of Born charges, which need a gap.", "The forces are those of the ferromagnetic state that was calculated, at 0 K. Heat that the spins carry is left out, and so is their scattering of phonons. That scattering would lower the lattice's part, above all where the spins are disordered.", "In r²SCAN the crystal has no gap, or one of under 0.1 eV. Heat that electrons carry, which is most of a good metal's, is left out, and so is their scattering of phonons. In our test, InAs, InSb and black phosphorus, whose calculated gaps are under 0.1 eV, came within 13% of their measured conductivities. Cu, TiC and θ-TaN came within 15% of the lattice's part in published calculations that have that scattering, but W was 4 times as high. Al was about 2 to 3.5 times as high as published even without it. TiN, HfN, TaC and NbC, which were checked for their high values, were 4 to 9 times as high as published lattice parts.", "The strongest bonds set the cubic forces' share, which says little of a loosely held atom.", "The carriers' medians are weighted by the heat that each mode carries, and that of the free path needn't be the product of the other two. These medians follow whichever modes still carry the heat, so more scattering can raise them.", "Branches are counted from the lowest at each wavevector.", "The phonons' mesh has 990 wavevectors, and a listed mode's share of the heat is that of all its equivalent wavevectors together. The modes nearest Γ also stand for the longer waves that the mesh misses, so their shares, and those of the lowest frequencies, depend on the mesh.", "Tunnelling between branches is in the conductivity, and is left out of the shares of the heat and of the medians.", "An element's sites are numbered in the order in which the structure lists them.", "The heat capacity and the diffusivity too are the vibrations' alone.", "The supercells' electrons are smeared by 0.2 eV, which weakens any anomaly that comes from the Fermi surface.", "Wavevectors q are in the reciprocal axes of the conventional cell. After ≡ comes the shortest equivalent one.", "The remaining notes are on the crystal's structure and ground state.", "Without a U, r²SCAN can turn an insulating oxide or halide with moments into a metal.", "r²SCAN can give a metal moments that are too large, or that the real one lacks, and can choose the wrong order."], "caution": "Some of these results are doubtful; see the notes after them.", "values": {"conductivity_W_per_m_K": 2.3, "conductivity_by_axis_W_per_m_K": {"a": 2.3, "b": 2.8, "c": 1.7}, "principal_conductivities_W_per_m_K": [1.6, 2.4, 2.8], "isotopically_pure_conductivity_W_per_m_K": 2.3, "conductivity_in_100_nm_grains_W_per_m_K": 2.0, "conductivity_by_axis_within_one_100_nm_grain_W_per_m_K": {"a": 2.1, "b": 2.5, "c": 1.5}, "frequency_below_which_heat_is_carried_in_100_nm_grains_cm-1": {"50%": 58, "90%": 184}, "percent_of_heat_by_the_lowest_three_branches_in_100_nm_grains": 68, "lattice_thermal_diffusivity_mm2_per_s": 0.79, "isochoric_heat_capacity_MJ_per_m3_K": 2.86, "heat_carriers": {"median_free_path_nm": 7.7, "median_speed_km_per_s": 2.0, "median_lifetime_ps": 3.5, "percent_of_heat_capacity_that_carries_half_the_heat": 1.8}, "frequency_below_which_heat_is_carried_cm-1": {"50%": 53, "90%": 173}, "percent_of_heat_by_frequency_cm-1": {"0 to 25": 17, "25 to 50": 31, "50 to 75": 19, "75 to 100": 10, "100 to 125": 6, "125 to 150": 4, "150 to 175": 3, "175 to 200": 3, "200 to 225": 2, "over 225": 4}, "percent_of_heat_by_branch": {"1": 24, "2": 24, "3": 24, "4": 3, "5": 4, "6": 3, "7 to 27": 17}, "modes_that_carry_the_most_heat": [{"branch": 3, "at": "q = (0, 0, 1/11)", "equivalent_wavevectors": 2, "frequency_cm-1": 23, "speed_km_per_s": 3.8, "lifetime_ps": 24, "percent_of_heat": 2.1}, {"branch": 3, "at": "q = (1/9, 1/5, 0)", "equivalent_wavevectors": 4, "frequency_cm-1": 50, "speed_km_per_s": 4.8, "lifetime_ps": 6.7, "percent_of_heat": 2.0}, {"branch": 3, "at": "q = (0, 1/5, 0)", "equivalent_wavevectors": 2, "frequency_cm-1": 40, "speed_km_per_s": 5.1, "lifetime_ps": 9.1, "percent_of_heat": 2.0}, {"branch": 1, "at": "q = (1/9, 0, 0)", "equivalent_wavevectors": 2, "frequency_cm-1": 13, "speed_km_per_s": 2.0, "lifetime_ps": 62, "percent_of_heat": 1.8}, {"branch": 3, "at": "q = (1/9, 0, 0)", "equivalent_wavevectors": 2, "frequency_cm-1": 30, "speed_km_per_s": 4.4, "lifetime_ps": 12, "percent_of_heat": 1.7}, {"branch": 2, "at": "q = (0, 1/5, 1/11)", "equivalent_wavevectors": 4, "frequency_cm-1": 20, "speed_km_per_s": 2.2, "lifetime_ps": 26, "percent_of_heat": 1.6}, {"branch": 3, "at": "q = (0, 1/5, 1/11)", "equivalent_wavevectors": 4, "frequency_cm-1": 46, "speed_km_per_s": 4.7, "lifetime_ps": 5.5, "percent_of_heat": 1.6}, {"branch": 1, "at": "q = (0, 1/5, 1/11)", "equivalent_wavevectors": 4, "frequency_cm-1": 18, "speed_km_per_s": 2.0, "lifetime_ps": 21, "percent_of_heat": 1.1}], "heat_capacity_weighted_anharmonic_linewidth_percent_of_frequency": 6.4, "cubic_forces_at_classical_thermal_displacements_percent_of_harmonic": 24, "four_phonon_percent_of_heat_carrying_phonons_scattering": 11, "tunnelling_percent_of_conductivity": 21}, "structure": {"cell": {"a": 5.452, "b": 8.634, "c": 4.875, "beta": 90.06}, "sites": [["Ag", "2a", 0, 0, 0], ["Cu", "4h", 0, 0.3314, 0.5], ["F", "4i", 0.3747, 0, 0.7178], ["F", "8j", 0.165, 0.1788, 0.2842]], "relaxed_in": "r²SCAN", "starting_structure": "a calculated one from the Alexandria database"}, "ground_state": {"method": "r²SCAN", "program": "dft", "energy_above_hull_meV_per_atom": 15, "magnetic_order": "ferromagnetic"}, "notes_on_the_results": {"notes": ["The direction of the lowest principal value lies 16° from c.", "The conductivity would be 10% higher without four-phonon scattering, and unchanged in the relaxation-time approximation.", "Our own correction for the longest sound waves, which phono3py's mesh samples poorly, gives 8% of the conductivity.", "The grains' walls are taken to scatter every phonon. The conductivity in grains includes 0.47 W/(m K) of tunnelling, which was calculated again with the walls' scattering added to the modes' widths. The values by axis within one grain include tunnelling.", "Tunnelling isn't calculated again for the mean values without four-phonon scattering and with one isotope of each element, but is held at 0.47 W/(m K).", "By the fitted force constants, the lowest optical mode at Γ is 104 cm⁻¹, with 62% of its kinetic energy on Ag, 26% on F (22% on F2) and 11% on Cu; and the lowest mode of the waves that double the cell, at the zone-boundary point q = (1, 0, 0) ≡ (0, 1, 0), is 47 cm⁻¹, with 66% of its kinetic energy on F (58% on F2) and 34% on Cu. A mode can be low because its atoms are heavy, so these shares needn't show which atom is held most loosely.", "At 300 K its phonons are strongly damped. Heat then also shifts their frequencies, which is left out, and can change the value by a third or more.", "A separate calculation of its harmonic spectrum, by frozen waves, found no imaginary mode at its own wavevectors.", "The remaining notes are on the crystal's structure and ground state.", "The crystal's relaxation began in space group P-31m with 9 atoms in the primitive cell, and didn't keep that symmetry."]}, "run_times": {"this_property": ["Drawing of randomly displaced supercells: 1 s on 4 vCPUs (Intel Xeon).", "r²SCAN single point, 162 runs (spin-polarised): from 23 s (27 atoms, 45 k-points) to 2.4 min (45 atoms, 112 k-points) on 16 vCPUs (AMD EPYC), summing to 2.0 h.", "phono3py and FourPhonon, phonon Boltzmann transport with three-phonon scattering and randomly sampled four-phonon processes, after a fit of force constants to given forces (9 atoms, 990 three-phonon q-points): 8.7 min on 16 vCPUs (AMD EPYC).", "Together these used 35 vCPU-hours."]}}